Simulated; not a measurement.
{"formula": "LaMg8Ag4", "space_group": "I4/mmm", "property": "relaxed structure and formation energy", "method": {"name": "r²SCAN", "program": "dft", "known_error": "On alloys and other crystals with few anions or none in our tests, it missed measured formation enthalpies by 0.05 eV per atom and volumes by 1.5% on average. Its competing phases and elements may have used any of our builds. Put on one zero, their energies agreed within 0.13 meV per atom in nine of ten, but about one magnetic run in fifty ended in another state."}, "notes": ["A learned potential took the relaxation's first steps, and DFT finished it. No distortion of lower symmetry was looked for, except any that an order of spins or orbitals brings, so the crystal may be unstable against one.", "The hull is built from a list of measured and predicted phases of these elements, in the same method. Most of those were relaxed by a learned potential and then loosely by DFT, which in a few left the potential's cell as it was.", "In our tests the cohesive energies of 22 transition metals missed by 0.4 eV per atom on average, and a compound carries its elements' errors in proportion.", "The states at the Fermi level are averaged over about 0.1 eV.", "A label such as Mg1 counts that element's sites, in the structure's order.", "The formation energy is relative to double hcp La, hcp Mg and fcc Ag.", "Our list of phases has no other structure of this formula, so none was compared."], "values": {"formation_energy_eV_per_atom": -0.188, "energy_above_hull_meV_per_atom": 2, "cohesive_energy_eV_per_atom": 2.43, "band_gap_eV": 0.0, "states_at_fermi_level_per_eV_per_atom": 0.54, "unenhanced_sommerfeld_coefficient_mJ_per_K2_per_mol_of_atoms": 1.27, "density_g_per_cm3": 4.61, "volume_Å3_per_atom": 21.17, "magnetic_order": "none", "dimensions_of_bonding": 3, "is_polar": false, "nearest_neighbours_Å": {"Ag–Ag": 2.81, "Mg–Ag": 2.86, "La–Mg": 3.42}, "neighbours": {"La": "12 Mg (4 at 3.42 and 8 at 3.54 Å) and 8 Ag at 3.77 Å", "Mg1": "4 Ag at 3.00 Å, 9 Mg at 3.05 to 3.54 Å and 1 La at 3.42 Å", "Mg2": "4 Ag at 2.86 Å, 6 Mg (2 at 3.04, 2 at 3.08 and 2 at 3.19 Å) and 2 La at 3.54 Å [distorted icosahedron]", "Ag": "2 Ag at 2.81 Å, 8 Mg (4 at 2.86 and 4 at 3.00 Å) and 2 La at 3.77 Å [icosahedron]"}, "lowest_mixture_of_other_formulas": [{"formula": "LaMg9Ag3", "space_group": "C2/m", "share_of_atoms": 0.5, "formation_energy_eV_per_atom": -0.167, "structure_is_from": "Alexandria"}, {"formula": "LaMg4Ag2", "space_group": "P4_2/mnm", "share_of_atoms": 0.269, "formation_energy_eV_per_atom": -0.213, "structure_is_from": "Alexandria"}, {"formula": "MgAg", "space_group": "Pm-3m", "share_of_atoms": 0.231, "formation_energy_eV_per_atom": -0.211, "structure_is_from": "the Materials Project"}], "energy_above_that_mixture_meV_per_atom": 2}, "structure": {"cell": {"a": 9.9, "c": 5.616}, "sites": [["La", "2a", 0, 0, 0], ["Mg", "8i", 0.3459, 0, 0], ["Mg", "8j", 0.2828, 0.5, 0], ["Ag", "8f", 0.25, 0.25, 0.25]], "relaxed_in": "r²SCAN", "before_relaxation": {"source": "a calculated one from the Alexandria database", "space_group": "I4/mmm", "cell": {"a": 9.936, "c": 5.674}, "sites": [["La", "2a", 0, 0, 0], ["Mg", "8i", 0.3449, 0, 0], ["Mg", "8j", 0.2839, 0.5, 0], ["Ag", "8f", 0.25, 0.25, 0.25]]}}, "notes_on_the_results": {"notes": ["The relaxed crystal is itself among the listed phases, one from Alexandria.", "No lower state came from starting with parallel spins."]}, "run_times": {"relaxation_and_ground_state": ["The learned potential PET-MAD, first guess at the structure, which DFT may not use (13 atoms): 11 s on 4 vCPUs (AMD EPYC).", "r²SCAN single point, 5 runs (13 atoms): from 11 s (160 k-points, light settings) to 23 s (160 k-points, spin-polarised, light settings) on 4 vCPUs (AMD EPYC), summing to 82 s.", "r²SCAN relaxation, 2 runs (13 atoms): 11 s (160 k-points, 5 steps) and 12 s (320 k-points, 4 steps) on 16 vCPUs (AMD EPYC).", "r²SCAN single point with band energies (13 atoms, 160 k-points, bands at 84 k-points): 8 s on 16 vCPUs (AMD EPYC).", "Together these used 14 vCPU-minutes."]}}